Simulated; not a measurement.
{"formula": "AgAuP3", "space_group": "C2/m", "property": "refractive index and optical absorption", "method": {"name": "r²SCAN by independent particles, moved to HSE06's gap, without excitons, local fields, phonons or spin–orbit coupling", "program": "dft", "known_error": "In our tests on 54 crystals with direct gaps over 1.2 eV, it missed the refractive index measured below the gap by 3% on average, while Abbe numbers were about a quarter too high, and absorption near the edge was often only half the measured."}, "notes": ["If p, d or f levels of Au form a band edge, spin–orbit coupling mixes them, which can shrink the spread between polarisations.", "The onsets share the error of HSE06's gap. In our tests on 80 compounds of Cu or Ag, HSE06 missed the measured gap by 0.35 eV on average, and was usually too narrow.", "Coordinates of k are in the reciprocal axes of the conventional cell."], "caution": "Some of these results are doubtful; see the notes after them.", "structure": {"cell": {"a": 5.829, "b": 14.81, "c": 4.727, "beta": 106.85}, "sites": [["Ag", "4e", 0.25, 0.25, 0], ["Au", "4h", 0, 0.1096, 0.5], ["P", "4i", 0.3171, 0, 0.0335], ["P", "8j", 0.1671, 0.3802, 0.681]], "relaxed_in": "r²SCAN", "starting_structure": "a calculated one, made by putting other elements into a structure from the Materials Project or the Crystallography Open Database and relaxing it with the learned potential PET-OMat"}, "values": {"refractive_index_at_long_wavelengths": 3.55, "electronic_permittivity": 12.6, "refractive_index_at_589_nm": 4.52, "refractive_index_at_589_nm_by_polarisation": {"at 27° from a": 4.02, "along b": 4.31, "at 44° from c": 5.15}, "birefringence_at_long_wavelengths": 0.325, "birefringence_at_589_nm": 1.131, "abbe_number": null, "onset_of_direct_absorption_at_1_per_μm_eV": 1.45, "onset_above_band_gap_eV": 0.86, "onset_of_direct_absorption_at_10_per_μm_eV": 2.03, "direct_absorption_at_589_nm_per_μm": 13, "efficiency_of_an_ideal_solar_cell_0.5_μm_thick_by_direct_absorption_percent": 8.4}, "ground_state": {"method": "r²SCAN", "program": "dft", "energy_above_hull_meV_per_atom": 7, "magnetic_order": "none"}, "notes_on_the_results": {"notes": ["Every transition is moved up by 0.42 eV, which makes the least direct gap 1.44 eV, as in HSE06. The band gap in HSE06 is 0.59 eV, and without phonons nothing is absorbed between the two.", "The transition across r²SCAN's least direct gap, at the zone-boundary point k = (0, 0, 0.5), is allowed: its Kane energy 2|p|²/m is 3.04 eV, as a mean over polarisations.", "Some polarisation reaches 1 per μm at 1.44 eV, and at 1.71 eV all of them do, a spread of 0.28 eV. The first polarisation lies at 41° from a and the last along b, 90° apart.", "Up to 8 eV, the mean ε₂, smoothed, has peaks of 15 at 3.2 eV and 14 at 4.9 eV.", "Light of 589 nm lies above the direct gap, so the index there is the real part of a complex one, which we haven't tested and which can change fast with the wavelength. The mean index rises by 0.0256 from 656 to 486 nm, for an Abbe number of 137.4, which doesn't count, since the crystal absorbs at or near those wavelengths.", "Sunlight (AM1.5G) offers 62.9 mA/cm² above the band gap of 0.59 eV, of which a film 500 nm thick on a mirror, with no reflection at its front, absorbs 30.3 by direct transitions. With only the radiative loss of a perfect absorber with that gap, a film's efficiency would be 8.4%. With so indirect a gap a real film also absorbs with a phonon's help, as silicon does, and could be far more efficient.", "Spin–orbit coupling, which is left out, narrows the least direct gap by 0.07 eV, and may move the onsets by as much.", "The remaining notes are on the crystal's structure and ground state.", "The crystal lies 7 meV per atom above another structure of this formula, one from our own calculations in space group C2/m too but with its atoms arranged differently.", "In r²SCAN, a gap as narrow as this crystal's is often half the real one, or less."]}, "run_times": {"this_property": ["HSE06 single point with band energies (10 atoms, 90 k-points, bands at 5 k-points): 32 s on 16 vCPUs (AMD EPYC).", "r²SCAN single point with independent-particle optics, 2 runs (10 atoms, 160 k-points): 18 s (1 k-point for the optics, 15 empty bands) and 9.3 min (39 empty bands) on 4 vCPUs (AMD EPYC).", "Together these used 47 vCPU-minutes."]}}